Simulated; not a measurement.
{"formula": "Ti5CrRu6", "space_group": "Immm", "property": "magnetocrystalline anisotropy and orbital moments", "method": {"name": "r²SCAN with spin–orbit coupling, in the projected form, by second variation, summed by tetrahedra", "program": "dft", "known_error": "On 20 ferromagnetic metals in our tests, given their measured structures and orders, it had the measured easy direction for 16 and the anisotropy constant within a factor of two for 10, but another order can reverse its sign. r²SCAN has no unique form for spins that can tilt. On 60 random magnets with small cells, in the DFT code but with smearing, older PAW data and coarser k-meshes, the spin–orbit part in its multicollinear form, which we trust less, differed from the projected form's by a median of 21%, and had the other sign for 6. In the projected form, second variation came within 10% of self-consistent runs for 56 of the 58 of those that had both."}, "notes": ["The anisotropy is for 0 K, and includes the dipolar energy. We haven't tested the orbital moments against measurements.", "An element's sites are numbered as they come in the structure.", "The remaining notes are on the crystal's structure and ground state.", "r²SCAN puts the magnetic metals Cr, Fe and Co too low in energy beside many of their compounds, so one that has been made can seem unstable, most of all where that element is among its competing phases.", "r²SCAN can give a metal moments that are too large, or that the real one lacks, and can choose the wrong order."], "values": {"anisotropy_constant_MJ_per_m3": 0.31, "anisotropy_energy_meV_per_magnetic_atom": 0.33, "easy_axis": "b", "hard_axis": "a", "direction_is_clear_of_the_k_point_error": true, "spin_magnetisation_T": 0.15, "orbital_moments_μB": {"spins along b": {"Ti2": -0.001, "Cr": 0.013, "Ru1": 0.011, "Ru2": 0.005}, "spins along c": {"Ti2": -0.003, "Cr": 0.006, "Ru1": 0.008, "Ru2": 0.004}}}, "structure": {"cell": {"a": 4.316, "b": 6.122, "c": 12.947}, "sites": [["Ti", "2a", 0, 0, 0], ["Ti", "4i", 0, 0, 0.3391], ["Ti", "4j", 0.5, 0, 0.1686], ["Cr", "2d", 0.5, 0, 0.5], ["Ru", "4h", 0, 0.2545, 0.5], ["Ru", "8l", 0, 0.2486, 0.1669]], "relaxed_in": "r²SCAN", "starting_structure": "a calculated one from the Alexandria database"}, "ground_state": {"method": "r²SCAN", "program": "dft", "energy_above_hull_meV_per_atom": 26, "magnetic_order": "ferromagnetic"}, "notes_on_the_results": {"notes": ["Spin–orbit coupling is added to the collinear state by second variation. In r²SCAN the spin moments within atomic spheres are Ti2 −0.03, Ti3 −0.04, Cr 2.56, Ru1 −0.04 μB.", "The easiest direction is b. Spins along c cost 0.326 meV per magnetic atom more, and along a, the hardest, 0.465. The barrier between the first two is K = 0.305 MJ/m³, to within about 0.022 from the k-points and how they are summed.", "In meV per magnetic atom, the energy along c less that along b is made of +0.285 from spin–orbit coupling in second variation with smearing, +0.038 from removing the smearing and +0.003 from the dipolar fields between the atoms (without a sample's shape). Half the change in each element's spin–orbit energy is Ti +0.018, Cr −0.030, Ru +0.293. That splits what two elements cause together equally between them, and would add up to the first part if second order were exact.", "Orbital moments are means over a site's atoms, projected on orthogonalised (Löwdin) atomic orbitals, in second variation, and positive where parallel to the atom's spin.", "The anisotropy field 2|K|/M would be 5.0 T and the hardness 4.07, but no field, magnetic hardness or energy product is given as a value where μ₀M is under 0.2 T.", "The dipolar part is summed over the spin density of the run without spin–orbit coupling. It leaves out each atom's field on itself, taking an atom to be all the points that lie nearest to it.", "In its projected form, r²SCAN sees the spin density only along the direction that is being tested, so a tilt of the spins away from that direction has no exchange field.", "The finest k-mesh has 1,944 points. The directions' energies are summed on it by tetrahedra, which have no smearing but converge more slowly with the k-mesh. The density, the spin and orbital moments and the elements' shares have a Gaussian smearing of 0.1 eV. The PAW data and the cutoff, of 528 eV, are the defaults of the DFT code."]}, "run_times": {"this_property": ["r²SCAN single point (12 atoms, 243 k-points, spin-polarised): 40 s on 4 vCPUs (Intel Xeon).", "NumPy and SciPy, dipolar sum over the spin density: 7 s on 4 vCPUs (Intel Xeon).", "r²SCAN single point with force-theorem magnetic anisotropy, continued from the converged state (12 atoms, 243 k-points, 1,944-point k-mesh for the non-self-consistent bands, spin-polarised): 6.5 min on 4 vCPUs (Intel Xeon).", "Together these used 29 vCPU-minutes."]}}